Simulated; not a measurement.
{"material": "amorphous Zr₆₄Al₁₇Hf₁₄La₅ oxynitride with 38% N", "nominal_atomic_percent": {"Al": 6.57, "Hf": 5.41, "La": 1.93, "N": 23.32, "O": 38.05, "Zr": 24.73}, "how_its_cells_were_made": "The learned potential PET-MAD-S 1.6 cooled 6 melts of about 100 atoms (starting temperature 3700 to 4500 K) at 81 to 280 K/ps, with its pressure corrected to DFT's, to 45% of their starting temperature, and then to 300 K in a few ps. VASP, in r²SCAN+rVV10 without spin, then relaxed each glass's atoms and volume at 0 K. Springs kept the hot anions from pairing. So fast a quench leaves more disorder than a real glass has, and the composition may really crystallise or unmix.", "cell": "Number 5 of 6. One cell's values scatter about the glass's.", "atoms_in_the_cell": {"Al": 7, "Hf": 5, "La": 2, "N": 23, "O": 39, "Zr": 25}, "structure": {"method": "A learned potential's quench, last relaxed in r²SCAN+rVV10 by our DFT code.", "cubic_cell_side_angstrom": 10.828, "positions_angstrom": {"Al": [[3.21, 5.67, 6.91], [7.4, 7.47, 6.47], [6.65, 8.82, 3.46], [3.68, 0.07, 10.26], [2.83, 2.71, 7.16], [0.88, 0.7, 8.98], [4.05, 0.3, 7.23]], "Hf": [[9.27, 8.41, 9.14], [1.07, 5.76, 4.5], [9.45, 10.12, 1.96], [9.9, 2.26, 0.9], [2.1, 0.86, 1.67]], "La": [[6.63, 1.41, 4.65], [10.82, 5.51, 8.19]], "N": [[4.59, 6.44, 5.68], [1.26, 3.82, 4.09], [3.83, 3.98, 2.83], [8.13, 6.57, 1.9], [6.72, 4.77, 4.39], [10.77, 6.03, 2.71], [1.58, 1.12, 3.59], [5.22, 1.14, 10.74], [1.04, 2.79, 1.32], [5.37, 4.35, 8.38], [8.73, 8.61, 7.13], [6.01, 8.55, 7.11], [9.73, 9.06, 3.71], [5.27, 7.67, 2.91], [2.65, 6.33, 3.31], [3.53, 7.03, 8.41], [3.1, 1.27, 5.89], [3.34, 9.52, 6.55], [3.36, 3.91, 0.15], [2.9, 9.79, 0.78], [0.4, 7.79, 8.99], [7.46, 5.74, 7.05], [3.6, 3.98, 6.0]], "O": [[9.14, 4.1, 0.98], [1.28, 2.19, 7.99], [7.36, 9.71, 2.11], [6.06, 6.5, 9.83], [8.36, 0.43, 6.08], [0.57, 4.98, 10.45], [3.91, 1.51, 2.4], [3.89, 1.83, 8.31], [1.62, 6.35, 6.48], [1.83, 10.01, 8.96], [8.86, 6.48, 9.6], [9.95, 2.96, 6.18], [7.58, 1.26, 8.69], [9.88, 5.99, 5.36], [6.59, 3.5, 10.41], [0.11, 0.56, 5.56], [4.04, 6.67, 0.64], [1.42, 7.38, 1.0], [5.67, 8.85, 0.17], [6.7, 2.5, 2.42], [9.01, 3.86, 8.49], [7.49, 9.51, 9.42], [4.51, 10.18, 8.85], [5.92, 10.0, 4.51], [5.86, 5.05, 1.69], [2.25, 1.21, 10.3], [10.17, 0.01, 8.29], [0.81, 8.92, 6.0], [7.43, 7.76, 4.69], [9.78, 8.59, 0.42], [7.09, 3.0, 6.42], [3.05, 9.19, 3.84], [10.54, 1.99, 9.82], [2.46, 4.5, 8.38], [9.63, 1.2, 2.78], [9.06, 3.55, 3.83], [5.74, 0.68, 6.84], [8.56, 0.62, 0.54], [0.35, 10.69, 1.01]], "Zr": [[9.36, 1.9, 7.86], [1.69, 3.21, 10.0], [3.21, 8.05, 2.08], [7.38, 5.01, 9.06], [3.0, 2.62, 4.21], [6.76, 10.61, 0.22], [2.12, 4.67, 1.89], [10.09, 6.18, 0.82], [1.09, 8.98, 10.76], [9.81, 9.72, 5.71], [5.16, 8.25, 8.93], [4.74, 5.67, 3.63], [2.0, 10.49, 5.07], [5.01, 2.94, 1.3], [9.19, 7.06, 3.65], [4.09, 5.41, 9.73], [7.65, 4.34, 2.5], [8.5, 4.38, 5.67], [7.22, 10.28, 7.5], [1.93, 8.35, 7.61], [5.66, 4.61, 6.33], [5.79, 2.28, 8.94], [6.17, 7.03, 1.09], [10.68, 2.2, 4.28], [4.61, 8.52, 5.36]]}}, "density": {"method": "The volume that VASP's r²SCAN+rVV10 gave after the learned potential's quench.", "known_error": "It was 4% from the measured density (root mean square) in 45 oxide glasses and dense films.", "g_per_cm3": 6.0}, "thermal_conductivity": {"method": "Calculated by the harmonic theory of Allen and Feldman, in r²SCAN+rVV10 without spin, by our plane-wave PAW DFT code. That relaxed the cell's atoms again at its volume, to 0.003 eV/Å, and found its force constants by perturbation theory, at 500 eV and Γ. They were interpolated to 4×4×4 wavevectors, with the long-ranged forces of the Born charges. A mode's diffusivity sums its couplings to the others by the heat flux, and we gave that sum's delta function a Gaussian's standard deviation of 1.2 meV, which is four spacings of the lower half of the modes. The modes have Bose–Einstein statistics, and the structure is frozen at every temperature. Anharmonicity, the long free paths of sound waves, any electrons' heat and a film's interfaces are left out.", "known_error": "It usually reads low, and it failed its check on films. For about 55 bulk oxide glasses at room temperature, it gave a median 0.8 of the measured value, and 0.65 to 1.1 for eight in ten. About a quarter of those were measured as diffusivities, which we multiplied by our own heat capacities. For 19 oxide and nitride films the median was 0.8 too, but that range was 0.5 to 1.6, and it predicted the changes between one laboratory's films no better than assuming none. In–Zn and In–Ga–Zn oxides read 0.45 to 0.75, and no oxide of Hf or Zr could be checked. Other temperatures are nearly unchecked, and the cold values can be much lower still, as Si₃N₄'s was at 100 K.", "cautions": ["Some of these results are doubtful; see the notes after them."], "at_300_k_w_per_m_k": 0.986, "along_x_y_and_z_at_300_k_w_per_m_k": [0.937, 1.03, 0.987], "by_temperature_w_per_m_k": {"100 K": 0.469, "150 K": 0.664, "200 K": 0.809, "250 K": 0.912, "300 K": 0.986, "400 K": 1.08, "500 K": 1.13, "600 K": 1.16}, "notes_on_the_results": {"cautions": ["In this cell, some interpolated modes away from Γ are imaginary, and are left out."]}}, "dielectric_response": {"method": "Perturbation theory in r²SCAN+rVV10 by our DFT code, on a shifted 2×2×2 mesh, with the ions' part from the harmonic modes at Γ. One soft mode can dominate that part in a cell.", "known_error": "These weren't themselves checked against measurements. In 356 oxide cells both constants were a median 2% above those of a method in VASP, whose static constant erred by about 25% against measured oxides. That one was 1.6 to 1.8 times too high for five of nine films with much La or Zr, and only 0.4 to 0.6 of the four highest measured constants, those of Nb₂O₅, SrTa₂O₆, LaLuO₃ and a bismuth borate.", "electronic_dielectric_constant": 5.73, "static_dielectric_constant": 27.7, "mean_born_charges_e": {"Al": 3.04, "Hf": 4.97, "La": 4.49, "N": -3.31, "O": -2.66, "Zr": 4.99}}, "notes_on_the_results": {"remarks": ["1 of the 6 melts showed Bragg peaks at first, and ended amorphous only when cooled again, faster."]}, "run_times": ["r²SCAN+rVV10 relaxation, perturbation theory with a field and Allen–Feldman sums in our DFT code (101 atoms): 625 s on 16 vCPUs (AMD EPYC)."]}